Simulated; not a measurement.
{"formula": "TlAg2AuBr6", "space_group": "P1", "property": "relaxed structure and formation energy", "method": {"name": "r²SCAN+rVV10", "program": "our DFT code"}, "notes": ["The values with spin–orbit coupling rest on a further run, with no atom moved. All the others leave it out. In our tests on six compounds, our DFT code and VASP differed by 0.01 eV per atom on average in the coupling's effect on the formation energy.", "The hull is built from a list of measured and predicted phases of these elements, in the same method. Most of those were relaxed by a learned potential and then loosely by DFT, which in a few left the potential's cell as it was.", "In our tests the cohesive energies of 22 transition metals missed by 0.4 eV per atom on average, and a compound carries its elements' errors in proportion.", "Without spin–orbit coupling, which lowers free atoms of Tl, Pb, Bi and Po, the cohesive energy is too high.", "A label such as Ag1 counts that element's sites, in the structure's order.", "The formation energy is relative to hcp Tl, fcc Ag, fcc Au and solid Br₂.", "Our list of phases has no other structure of this formula, so none was compared.", "r²SCAN+rVV10 puts Cu's and Ag's filled d levels too high, so such a compound's gap is typically 1 to 2 eV too narrow, and can close."], "caution": "Some of these results are doubtful; see the notes after them.", "values": {"formation_energy_eV_per_atom": -0.392, "energy_above_hull_meV_per_atom": 71, "cohesive_energy_eV_per_atom": 2.53, "band_gap_eV": 0.41, "gap_is_direct": false, "least_direct_gap_eV": 0.6, "density_g_per_cm3": 5.99, "volume_Å3_per_atom": 30.38, "magnetic_order": "none", "formation_energy_with_spin_orbit_eV_per_atom": -0.373, "band_gap_with_spin_orbit_eV": 0.41, "least_direct_gap_with_spin_orbit_eV": 0.59, "dimensions_of_bonding": 3, "is_polar": true, "nearest_neighbours_Å": {"Au–Br": 2.46, "Ag–Br": 2.62, "Tl–Br": 3.22}, "neighbours": {"Tl": "6 Br at 3.22 to 3.54 Å and 1 Ag at 3.44 Å [1 more Br at 4.10 Å]", "Ag1": "4 Br at 2.62 to 2.80 Å and 1 Tl at 3.44 Å [AgBr₄, with angles of 77 to 139°]", "Ag2": "5 Br (4 at 2.64 to 2.82 and 1 at 3.27 Å)", "Au": "5 Br (4 at 2.46 to 2.48 and 1 at 3.27 Å) [AuBr₄ square; 1 more Br at 3.55 Å]", "Br1, Br2 and Br5": "1 Au at 2.46 to 2.48 Å, 1 Ag at 2.69 to 2.82 Å (Au–Br–Ag 103 to 125°) and 1 Tl at 3.22 to 3.36 Å", "Br3": "2 Ag at 2.66 and 2.80 Å (132° apart), 2 Tl at 3.26 and 3.54 Å and 1 Au at 3.27 Å", "Br4": "2 Ag at 2.62 and 2.64 Å (119° apart) and 1 Tl at 3.44 Å", "Br6": "1 Au at 2.46 Å and 2 Ag at 2.63 and 3.27 Å"}, "lowest_mixture_of_other_formulas": [{"formula": "TlAuBr4", "space_group": "C2/c", "share_of_atoms": 0.6, "formation_energy_eV_per_atom": -0.481, "structure_is_by_analogy": true}, {"formula": "AgBr", "space_group": "Fm-3m", "share_of_atoms": 0.4, "formation_energy_eV_per_atom": -0.436, "structure_is_from": "the Materials Project"}], "energy_above_that_mixture_meV_per_atom": 71}, "structure": {"cell": {"a": 6.629, "b": 6.973, "c": 7.764, "alpha": 85.19, "beta": 71.78, "gamma": 63.3}, "sites": [["Tl", "1a", 0, 0, 0], ["Ag", "1a", 0.5631, 0.3058, 0.8061], ["Ag", "1a", 0.5033, 0.7463, 0.237], ["Au", "1a", 0.949, 0.6218, 0.5512], ["Br", "1a", 0.1499, 0.837, 0.578], ["Br", "1a", 0.1595, 0.346, 0.7348], ["Br", "1a", 0.5476, 0.9184, 0.9164], ["Br", "1a", 0.4411, 0.4239, 0.1497], ["Br", "1a", 0.7081, 0.9125, 0.3897], ["Br", "1a", 0.7838, 0.3916, 0.4874]], "relaxed_in": "r²SCAN+rVV10", "before_relaxation": {"source": "a calculated one from the Alexandria database", "space_group": "P1", "cell": {"a": 7.008, "b": 7.486, "c": 7.981, "alpha": 80.46, "beta": 69.05, "gamma": 65.42}, "sites": [["Tl", "1a", 0, 0, 0], ["Ag", "1a", 0.5065, 0.3006, 0.9054], ["Ag", "1a", 0.5337, 0.7075, 0.2754], ["Au", "1a", 0.9546, 0.6014, 0.5955], ["Br", "1a", 0.1481, 0.8189, 0.5845], ["Br", "1a", 0.1753, 0.3458, 0.7738], ["Br", "1a", 0.5064, 0.932, 0.9754], ["Br", "1a", 0.5409, 0.3723, 0.2024], ["Br", "1a", 0.7362, 0.8557, 0.4129], ["Br", "1a", 0.7743, 0.3805, 0.5866]]}}, "notes_on_the_results": {"notes": ["DFT reaches this structure both by itself and after a learned potential has taken the relaxation's first steps. No distortion of lower symmetry was looked for, except any that an order of spins or orbitals brings, so the crystal may be unstable against one.", "With a gap as narrow as this crystal's, r²SCAN+rVV10 can put the wrong valley lowest, as it does in Ge.", "The crystal's relaxation moved far from the starting structure.", "Through its 6 Br, Tl shares edges with 3 Ag and 1 Au, and corners with 2 Tl (Tl–Br–Tl 154°), 3 Ag and 3 Au. Through its 4 Br, Ag1 shares edges with 2 Tl, and corners with 3 Ag (Ag–Br–Ag 119 to 132°) and 3 Au. Through its 5 Br, Ag2 shares edges with 1 Tl and 1 Au, and corners with 3 Tl, 3 Ag (Ag–Br–Ag 119 to 132°) and 2 Au. Through its 5 Br, Au shares edges with 1 Tl and 1 Ag, and corners with 3 Tl and 5 Ag.", "No lower state came from starting with parallel or opposed spins.", "The band gap is indirect, from a point near k = (−0.2, 0.01, 0.27) to the zone-boundary point k = (0.5, 0.5, 0). The least direct gap lies at a point near k = (0.48, 0.37, −0.01). Here k is in the reciprocal axes of the conventional cell.", "Spin–orbit coupling changes the gap by at most a third, and on average narrows the direct gaps by under a third of the least one, so the bands are taken not to be inverted by it."], "on_the_method": {"known_error": "On compounds with a large volume per atom in our tests, it missed measured formation enthalpies by 0.06 eV per atom and volumes by 1.7% on average. Its competing phases and elements may have used any of our builds. Put on one zero, their energies agreed within 0.13 meV per atom in nine of ten, but about one magnetic run in fifty ended in another state."}}, "run_times": {"relaxation_and_ground_state": ["The learned potential PET-MAD, first guess at the structure, which DFT may not use (10 atoms): 19 s on 4 vCPUs (AMD EPYC).", "Our DFT code, r²SCAN+rVV10 single point, 5 runs (10 atoms): from 9 s (48 k-points, spin-polarised, light settings) to 21 s (144 k-points) on 16 vCPUs (Intel Xeon), summing to 77 s.", "Our DFT code, r²SCAN+rVV10 single point, 2 runs (10 atoms, 48 k-points): 13 s (light settings) and 15 s on 4 vCPUs (Intel Xeon).", "Our DFT code, r²SCAN+rVV10 relaxation, 5 runs (10 atoms): from 7 s (75 k-points, 2 steps) to 28 s (36 k-points, 9 steps) on 16 vCPUs, summing to 84 s.", "Our DFT code, r²SCAN+rVV10 single point with band energies, 3 runs (10 atoms, 80 k-points): from 11 s (bands at 30 k-points) to 32 s (bands at 198 k-points) on 16 vCPUs (Intel Xeon), summing to 59 s.", "Our DFT code, r²SCAN+rVV10+SOC single point with band energies, 2 runs (10 atoms, 48 k-points): 21 s (bands at 15 k-points) and 41 s (with a search for the band edges over many further k-points) on 16 vCPUs (Intel Xeon).", "Together these used 78 vCPU-minutes."]}}